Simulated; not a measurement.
{"formula": "Ca3AgGe3", "space_group": "C2/m", "property": "relaxed structure and formation energy", "method": {"name": "r²SCAN", "program": "dft", "known_error": "On alloys and other crystals with few anions or none in our tests, it missed measured formation enthalpies by 0.05 eV per atom and volumes by 1.5% on average. Its competing phases and elements may have used any of our builds. Put on one zero, their energies agreed within 0.13 meV per atom in nine of ten, but about one magnetic run in fifty ended in another state."}, "notes": ["The hull is built from a list of measured and predicted phases of these elements, in the same method. Most of those were relaxed by a learned potential and then loosely by DFT, which in a few left the potential's cell as it was.", "In our tests the cohesive energies of 22 transition metals missed by 0.4 eV per atom on average, and a compound carries its elements' errors in proportion.", "The states at the Fermi level are averaged over about 0.1 eV.", "A label such as Ca1 counts that element's sites, in the structure's order.", "The formation energy is relative to fcc Ca, fcc Ag and diamond Ge.", "Our list of phases has no other structure of this formula, so none was compared."], "structure": {"cell": {"a": 10.783, "b": 4.509, "c": 14.385, "beta": 110.41}, "sites": [["Ca", "4i", 0.0421, 0, 0.3822], ["Ca", "4i", 0.1005, 0, 0.9223], ["Ca", "4i", 0.2418, 0, 0.2259], ["Ag", "4i", 0.2504, 0, 0.6074], ["Ge", "4i", 0.3787, 0, 0.4553], ["Ge", "4i", 0.3931, 0, 0.9252], ["Ge", "4i", 0.4669, 0, 0.7732]], "relaxed_in": "r²SCAN", "before_relaxation": {"source": "a guess, made by putting other elements into a known structure and scaling its cell", "space_group": "C2/m", "cell": {"a": 10.825, "b": 4.532, "c": 14.548, "beta": 110.61}, "sites": [["Ca", "4i", 0.047, 0, 0.3823], ["Ca", "4i", 0.1002, 0, 0.9226], ["Ca", "4i", 0.2454, 0, 0.227], ["Ag", "4i", 0.2432, 0, 0.615], ["Ge", "4i", 0.3749, 0, 0.4598], ["Ge", "4i", 0.3908, 0, 0.9254], ["Ge", "4i", 0.4652, 0, 0.7737]]}}, "values": {"formation_energy_eV_per_atom": -0.666, "energy_above_hull_meV_per_atom": 0, "cohesive_energy_eV_per_atom": 3.63, "band_gap_eV": 0.0, "states_at_fermi_level_per_eV_per_atom": 0.21, "unenhanced_sommerfeld_coefficient_mJ_per_K2_per_mol_of_atoms": 0.5, "density_g_per_cm3": 4.52, "volume_Å3_per_atom": 23.41, "magnetic_order": "none", "dimensions_of_bonding": 3, "is_polar": false, "nearest_neighbours_Å": {"Ge–Ge": 2.48, "Ag–Ge": 2.64, "Ca–Ge": 3.1, "Ca–Ag": 3.14}, "neighbours": {"Ca1": "4 Ag (2 at 3.14, 1 at 3.21 and 1 at 3.24 Å), 7 Ge at 3.14 to 3.41 Å and 4 Ca (1 at 3.61, 1 at 3.80 and 2 at 3.94 Å)", "Ca2": "7 Ge at 3.10 to 3.19 Å and 6 Ca at 3.56 to 3.93 Å", "Ca3": "6 Ge at 3.11 to 3.19 Å, 2 Ag at 3.27 Å and 6 Ca at 3.56 to 3.94 Å", "Ag": "4 Ge (2 at 2.64, 1 at 2.69 and 1 at 2.97 Å) and 6 Ca at 3.14 to 3.27 Å", "Ge1": "1 Ge at 2.48 Å, 3 Ag (2 at 2.64 and 1 at 2.97 Å) and 6 Ca at 3.11 to 3.41 Å", "Ge2": "2 Ge at 2.55 and 2.57 Å (105° apart) and 7 Ca at 3.12 to 3.19 Å", "Ge3": "1 Ge at 2.57 Å, 1 Ag at 2.69 Å (Ge–Ge–Ag 109°) and 7 Ca at 3.10 to 3.19 Å"}, "shortest_distances_of_other_pairs_Å": {"Ag–Ag": 3.82}, "lowest_mixture_of_other_formulas": [{"formula": "CaGe", "space_group": "Cmcm", "share_of_atoms": 0.571, "formation_energy_eV_per_atom": -0.757, "structure_is_from": "the Materials Project"}, {"formula": "CaAgGe", "space_group": "Pnma", "share_of_atoms": 0.429, "formation_energy_eV_per_atom": -0.531, "structure_is_from": "the Materials Project"}], "energy_above_that_mixture_meV_per_atom": -6}, "notes_on_the_results": {"notes": ["DFT reaches this structure both by itself and after a learned potential has taken the relaxation's first steps. No distortion of lower symmetry was looked for, except any that an order of spins or orbitals brings, so the crystal may be unstable against one.", "No moments survive from a start with parallel spins.", "Its electrons could fill whole bands, but these overlap the next by at least 1.63 eV."]}, "run_times": {"relaxation_and_ground_state": ["The learned potential PET-MAD, first guess at the structure, which DFT may not use (14 atoms): 12 s on 4 vCPUs (AMD EPYC).", "r²SCAN single point, 3 runs (14 atoms): from 27 s to 44 s (both of those: 36 k-points, spin-polarised) on 4 vCPUs (Intel Xeon), summing to 1.9 min.", "r²SCAN single point, 2 runs (14 atoms): 16 s (288 k-points) and 16 s (120 k-points, spin-polarised, light settings) on 16 vCPUs (Intel Xeon).", "r²SCAN relaxation, 2 runs (14 atoms): 15 s (54 k-points, 5 steps) and 16 s (144 k-points, 6 steps) on 16 vCPUs.", "r²SCAN single point with band energies (14 atoms, 144 k-points, bands at 232 k-points): 61 s on 16 vCPUs (Intel Xeon).", "Together these used 41 vCPU-minutes."]}}